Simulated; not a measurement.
{"formula": "C10H12Cl2N2", "space_group": "P2_1/c", "property": "effective masses", "method": {"name": "r²SCAN+rVV10 without spin–orbit coupling or phonons, as the bare bands' conductivity masses, averaged over each edge's carriers at 300 K", "program": "The DFT code and BoltzTraP2 26.3.1"}, "notes": ["A carrier's mass is the harmonic mean over directions.", "The distance to the next band is the least at one k-point, among the states within 0.1 eV of the edge.", "Values are capped at 50 mₑ. A heavier mass is only rough, and the interpolation's noise can make it far too light.", "Coordinates of k are in the reciprocal axes of the conventional cell.", "The remaining notes are on the crystal's structure and ground state.", "In a crystal of molecules, the gap in r²SCAN+rVV10 was typically 35 to 45% narrower than by G₀W₀ in our tests."], "values": {"electron_mass_mₑ": 4.3, "electron_masses_by_direction_mₑ": {"along b": 2.5, "along c": 3.6, "normal to the bc plane": "over 50"}, "electron_density_of_states_mass_mₑ": 9.0, "effective_density_of_conduction_states_at_300_K_per_cm3": 6.8e+20, "conduction_bottom_at": "near k = (0.48, 0.41, −0.02)", "distance_to_the_next_conduction_band_eV": 0.0, "hole_mass_mₑ": 3.9, "hole_masses_by_direction_mₑ": {"along b": 1.4, "along a": 40, "normal to the ab plane": "over 50"}, "hole_density_of_states_mass_mₑ": 9.9, "effective_density_of_valence_states_at_300_K_per_cm3": 7.9e+20, "valence_top_at": "zone-boundary point k = (0.5, 0.5, 0)", "distance_to_the_next_valence_band_eV": 0.0}, "structure": {"cell": {"a": 8.54, "b": 5.073, "c": 12.144, "beta": 102.38}, "sites": [["C", "4e", 0.0622, 0.1516, 0.3664], ["C", "4e", 0.0844, 0.5061, 0.5025], ["C", "4e", 0.1038, 0.6369, 0.1395], ["C", "4e", 0.1545, 0.332, 0.4358], ["C", "4e", 0.1734, 0.696, 0.5754], ["H", "4e", 0.1179, 0.0178, 0.3166], ["H", "4e", 0.1771, 0.4954, 0.1946], ["H", "4e", 0.2823, 0.1615, 0.9394], ["H", "4e", 0.369, 0.7437, 0.5], ["H", "4e", 0.396, 0.6264, 0.1284], ["H", "4e", 0.4068, 0.546, 0.6137], ["N", "4e", 0.3439, 0.7156, 0.5802], ["Cl", "4e", 0.445, 0.7172, 0.8518]], "relaxed_in": "r²SCAN+rVV10", "starting_structure": "a measured one from the Crystallography Open Database"}, "ground_state": {"method": "r²SCAN+rVV10", "program": "dft", "energy_above_hull_meV_per_atom": 150, "magnetic_order": "none"}, "notes_on_the_results": {"notes": ["Electrons, whose edge lies at a point near k = (0.48, 0.41, −0.02): 2.45 mₑ along b, 3.57 along c and 91 normal to the bc plane, with a harmonic mean of 4.28. Their density-of-states mass, with all bands and valleys, is 9.05 mₑ. At the edge's own wavevector, the next band lies 0.12 eV higher. Among the states within 0.1 eV of the edge, that vertical distance falls to zero.", "Holes, whose edge lies at the zone-boundary point k = (0.5, 0.5, 0): 1.36 mₑ along b, 40.0 along a and 350 normal to the ab plane, with a harmonic mean of 3.94. Their density-of-states mass, with all bands and valleys, is 9.93 mₑ. Two bands meet at the edge, to within 5 meV."], "on_the_method": {"known_error": "We have no test on crystals of molecules or on bands as narrow as its electrons' and holes', whose masses depend strongly on the functional, and whose real carriers often hop as small polarons."}}, "run_times": {"this_property": ["r²SCAN+rVV10 single point with band energies, 7 runs (52 atoms, 18 k-points): from 6 s (bands at 2 k-points) to 66 s (bands at 209 k-points) on 16 vCPUs (AMD EPYC), summing to 4.2 min.", "BoltzTraP2, band interpolation and Boltzmann transport (52 atoms, 4 bands, 698 irreducible k-points): 17 s on 4 vCPUs (AMD EPYC).", "Together these used 69 vCPU-minutes."]}}